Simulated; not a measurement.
{"formula": "La3Y2In3", "space_group": "Immm", "property": "magnetic ground state among collinear orders", "method": {"name": "r²SCAN", "program": "dft", "known_error": "On metals with no moment on V to Ni or in an f shell in our tests, it told rightly whether a magnet has a net moment or is an antiferromagnet in 4 of 7, gave moments to 7 of 18 that have no magnetic order, and made weak magnets' moments several times too large. Its competing phases and elements may have used any of our builds. Put on one zero, their energies agreed within 0.13 meV per atom in nine of ten, but about one magnetic run in fifty ended in another state."}, "values": {"magnetic_order": "none", "kind_of_order_is_decided_in_this_method": true, "net_moment_μB_per_formula_unit": 0.0}, "structure": {"cell": {"a": 3.932, "b": 5.597, "c": 23.033}, "sites": [["La", "2a", 0, 0, 0], ["La", "4j", 0.5, 0, 0.3791], ["Y", "4i", 0, 0, 0.2343], ["In", "2c", 0.5, 0.5, 0], ["In", "4j", 0.5, 0, 0.1262]], "relaxed_in": "r²SCAN", "starting_structure": "a calculated one from the Alexandria database"}, "ground_state": {"method": "r²SCAN", "program": "dft", "energy_above_hull_meV_per_atom": 85}, "notes_on_the_results": {"notes": ["Weak moments appear on a coarse mesh of k-points, but not on the finest."]}}